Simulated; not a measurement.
{"formula": "In7AlP8", "space_group": "F-43m", "property": "spin–orbit splittings at the band edges", "method": {"name": "r²SCAN with spin–orbit coupling", "program": "dft", "known_error": "In our tests on 11 semiconductors with no atom heavier than tellurium, r²SCAN's split-off energies were typically 5% under the measured ones (in Carrier and Wei, arXiv:cond-mat/0403409), while its gaps are usually too narrow, and its spin splittings have had only one test against measurement (Sakano et al., arXiv:1205.3005)."}, "notes": ["The bands, and so the gap, were made self-consistent with spin–orbit coupling, with no atom moved.", "The remaining notes are on the crystal's structure and ground state.", "The gap in r²SCAN+rVV10 is typically 20 to 30% too narrow, by our tests."], "structure": {"cell": {"a": 11.663}, "sites": [["In", "4a", 0, 0, 0], ["In", "24g", 0.0006, 0.25, 0.25], ["Al", "4b", 0.5, 0.5, 0.5], ["P", "16e", 0.3806, 0.3806, 0.3806], ["P", "16e", 0.875, 0.875, 0.875]], "relaxed_in": "r²SCAN+rVV10", "starting_structure": "an ordered model of a disordered alloy, made by putting other elements into a structure from the Materials Project or the Crystallography Open Database and relaxing it with the learned potential PET-OMat"}, "values": {"r²SCAN_gap_without_the_coupling_eV": 1.38, "r²SCAN_gap_with_the_coupling_eV": 1.35, "valence_top_at": "Γ", "conduction_bottom_at": "Γ", "valence_split_off_energy_eV": 0.095, "valence_spin_splitting_meV": 0, "conduction_spin_splitting_meV": 0, "conduction_spin_splitting_coefficient_α_eV_Å": "under 0.05"}, "ground_state": {"method": "r²SCAN+rVV10", "program": "dft", "energy_above_hull_meV_per_atom": 9, "magnetic_order": "none"}, "notes_on_the_results": {"notes": ["Without the coupling, the valence edge at Γ is a threefold level. With it, the edge there is fourfold, counting spins, and a twofold level lies 95 meV lower, which is the split-off energy.", "Without the coupling, the conduction edge isn't a threefold level that lies clear of the other bands, so it gets no split-off energy.", "Spins at the valence edge: the band's two branches lie within 1 meV of each other. At Γ the level is fourfold, or nearly, so no one linear coefficient describes it.", "Spins at the conduction edge: the band's two branches lie within 1 meV of each other. Near Γ they have no splitting that is linear in k, or one with a coefficient under 0.05 eV Å."]}, "run_times": {"this_property": ["r²SCAN single point, 2 runs (16 atoms): 6 s (3×3×3 k-mesh) and 10 s (5×5×5 k-mesh) on 4 vCPUs (AMD EPYC).", "r²SCAN single point with band energies, 2 runs (16 atoms, 3×3×3 k-mesh): 11 s (bands at 2 k-points) and 14 s (bands at 22 k-points) on 4 vCPUs (AMD EPYC).", "r²SCAN+SOC single point with band energies (16 atoms, 3×3×3 k-mesh, with a search for the band edges over many further k-points): 30 s on 16 vCPUs (AMD EPYC).", "Together these used 11 vCPU-minutes."]}}